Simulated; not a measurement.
{"formula": "CrRhPt4", "space_group": "Fddd", "property": "magnetic ground state among collinear orders", "method": {"name": "r²SCAN", "program": "dft", "known_error": "On metals of V to Ni other than oxides and halides in our tests, it told rightly whether a magnet has a net moment or is an antiferromagnet in 82 of 96, made strong magnets' net moments 14% too large on average, and gave moments to 13 of 22 that have no magnetic order. Its competing phases and elements may have used any of our builds. Put on one zero, their energies agreed within 0.13 meV per atom in nine of ten, but about one magnetic run in fifty ended in another state."}, "notes": ["The moments are spins alone, and a site's is that within a sphere whose radius is about 0.4 of its atom's shortest bond.", "A label such as Pt1 counts that element's sites, in the structure's order.", "The values with spin–orbit coupling rest on a further run, with no atom moved and the spins started along c. All the others leave it out.", "r²SCAN puts the magnetic metals Cr, Fe and Co too low in energy beside many of their compounds, so one that has been made can seem unstable, most of all where that element is among its competing phases.", "Plain r²SCAN's moments in the antiferromagnetic metals that we tested were about right where the measured ones are large, but 1 to 2 μB too high where those are about 2 μB or less. Plain r²SCAN also gives moments, small or large, to many metals that have no magnetic order."], "caution": "Some of these results are doubtful; see the notes after them.", "values": {"magnetic_order": "antiferromagnetic", "kind_of_order_is_decided_in_this_method": true, "net_moment_μB_per_formula_unit": 0.0, "site_moments_μB": {"Cr": [3.02, -3.02], "Rh": [0.07, -0.07], "Pt1": [0.05, -0.05]}, "with_spin_orbit": {"sizes_of_spin_moments_μB": {"Cr": 3.03}}, "without_it_on_the_same_k_points": {"sizes_of_spin_moments_μB": {"Cr": 3.03}}, "list_of_orders": [{"order": "the ground state's order (spins opposed in all of the Cr–Cr pairs at 4.75 Å and half at 4.80 Å)", "energy_meV_per_magnetic_atom": -64}, {"order": "parallel spins on Cr with Rh opposed", "energy_meV_per_magnetic_atom": 0}, {"order": "spins opposed in none of the Cr–Cr pairs at 4.75 Å and half at 4.80 Å", "energy_meV_per_magnetic_atom": 8.0}, {"order": "spins opposed in none of the Cr–Cr pairs at 4.75 Å and all at 4.80 Å", "energy_meV_per_magnetic_atom": 12.4}]}, "structure": {"origin_choice": 2, "cell": {"a": 5.477, "b": 7.756, "c": 16.647}, "sites": [["Cr", "8a", 0.125, 0.125, 0.125], ["Rh", "8b", 0.125, 0.125, 0.625], ["Pt", "16g", 0.125, 0.125, 0.2943], ["Pt", "16g", 0.125, 0.125, 0.4582]], "relaxed_in": "r²SCAN", "starting_structure": "a calculated one from the Alexandria database"}, "ground_state": {"method": "r²SCAN", "program": "dft", "energy_above_hull_meV_per_atom": 25}, "notes_on_the_results": {"notes": ["By their coarse meshes of k-points, the list's energies can be several meV off.", "Spins are opposed in all of the Cr–Cr pairs at 4.75 Å and in half at 4.79 Å. The spins form alternating (101) layers, 2.6 Å apart.", "This is the lowest state found from seven collinear starts. The list's distances and energies, per Cr, are from rougher runs with fewer k-points, on the structure relaxed from parallel spins. With the two compared states relaxed and with the full k-points, this state lies 64 meV per Cr below the state whose large Cr spins are parallel. The list leaves out further states, from +16.3 up.", "In its magnetic order, a distortion shifts atoms by up to 0.01 Å, which is averaged out in the structure that is given."]}}